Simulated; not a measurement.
{"formula": "Hf3Cu4", "space_group": "I4/mmm", "property": "magnetic ground state among collinear orders", "method": {"name": "r²SCAN", "program": "dft", "known_error": "On metals with no moment on V to Ni or in an f shell in our tests, it told rightly whether a magnet has a net moment or is an antiferromagnet in 4 of 7, gave moments to 7 of 18 that have no magnetic order, and made weak magnets' moments several times too large. Its competing phases and elements may have used any of our builds. Put on one zero, their energies agreed within 0.13 meV per atom in nine of ten, but about one magnetic run in fifty ended in another state."}, "notes": ["The moments are spins alone, and a site's is that within a sphere whose radius is about 0.4 of its atom's shortest bond.", "A label such as Hf1 counts that element's sites, in the structure's order.", "The values with spin–orbit coupling rest on a further run, with no atom moved and the spins started along c. All the others leave it out.", "The polarisation is averaged over about 0.1 eV."], "caution": "Some of these results are doubtful; see the notes after them.", "values": {"magnetic_order": "ferromagnetic", "kind_of_order_is_decided_in_this_method": false, "net_moment_μB_per_formula_unit": 0.29, "magnetisation_T": 0.03, "site_moments_μB": {"Hf1": 0.13}, "spin_polarisation_at_fermi_level_percent": 2, "with_spin_orbit": {"net_spin_moment_μB_per_formula_unit": 0.31}, "without_it_on_the_same_k_points": {"net_spin_moment_μB_per_formula_unit": 0.31}, "list_of_orders": [{"order": "parallel spins", "energy_meV_per_magnetic_atom": 0}, {"order": "no moments", "energy_meV_per_magnetic_atom": 12.6}]}, "structure": {"cell": {"a": 3.262, "c": 20.934}, "sites": [["Hf", "2a", 0, 0, 0], ["Hf", "4e", 0, 0, 0.2971], ["Cu", "4e", 0, 0, 0.129], ["Cu", "4e", 0, 0, 0.4293]], "relaxed_in": "r²SCAN", "starting_structure": "a calculated one, made by putting other elements into a structure from the Materials Project or the Crystallography Open Database and relaxing it with the learned potential PET-OMat"}, "ground_state": {"method": "r²SCAN", "program": "dft", "energy_above_hull_meV_per_atom": 38}, "notes_on_the_results": {"notes": ["By their coarse meshes of k-points, the list's energies can be several meV off.", "The magnetic order is undecided, since a rougher run with opposed spins, which are slight within the atomic spheres, ended near or below parallel spins and wasn't followed up. The values are for the lowest of the other states. DFT often gives a metal weak moments that the real one lacks, so this one's may not be real.", "No state is clearly lower than this one, of those found from five collinear starts. The list's distances and energies, per magnetic atom, are from rougher runs with fewer k-points, on the structure relaxed from parallel spins. With the two compared states relaxed and with the full k-points, the best other state lies 12.3 meV per magnetic atom higher. One rougher run, whose opposed spins are slight within the atomic spheres, ended 0.5 meV per magnetic atom above parallel spins, and isn't counted among the other states. So parallel spins may lead by less or not at all. The atoms that count as magnetic here are 1/3 of the Hf."]}}